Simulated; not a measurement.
{"formula": "NiAgZn2", "space_group": "R-3m", "property": "orbital make-up of the electronic states", "method": {"name": "r²SCAN, with Löwdin's projections of the states", "program": "our DFT code", "known_error": "In our tests on 61 crystals, our DFT code and VASP agreed within 0.05 eV on a centre and 1 point on a share nine times in ten, but another choice of orbitals often changes a share by 10 to 60% of itself, and typically moves a centre by 0.1 eV, or by 0.3 for an early metal's d and 0.7 for a metal's p."}, "notes": ["Our DFT code projects the states on free atoms' orbitals, made orthogonal by Löwdin's method, and our own script averages over energy, so counts and shares are approximate.", "A shell's centre is the mean energy of the middle 80% of its filled states, over all its element's atoms, and its marks are the means around their 10% and 90% points. Its count includes its share of the bonds, so a formally empty shell has one too.", "In our tests against measurement (in arXiv:1505.05245 and arXiv:2007.11150), r²SCAN put the d states of Zn and Cd 1.6 to 3.2 eV too high.", "Energies are from the Fermi level, and states are counted down to −12 eV, or −17 for Zn 3d. A shell may have gaps between its marks, so its centre is a mean and needn't be a level. Weight in a distant band can pull a mark far out, and the centre too.", "Densities of states are of both spins, and are converged to about 5%, except beside narrow peaks and in dips. Those at the Fermi level are averaged over about 0.1 eV, so beside a steep edge they take in its tail."], "caution": "Some of these results are doubtful; see the notes after them.", "values": {"filled_shells": {"Ni 3d": {"electrons_per_atom": 9.0, "centre_eV": -1.55, "lower_mark_eV": -3.0, "upper_mark_eV": -0.5}, "Ag 4d": {"electrons_per_atom": 9.9, "centre_eV": -5.37, "lower_mark_eV": -7.0, "upper_mark_eV": -4.0}, "Zn 3d": {"electrons_per_atom": 10.0, "centre_eV": -7.6, "lower_mark_eV": -8.1, "upper_mark_eV": -7.0}}, "states_at_the_fermi_level_per_eV_per_atom": 0.41, "mean_states_per_eV_per_atom_in_ranges_from_the_fermi_level": {"−1.5 to 0 eV": 0.91, "−0.3 to 0 eV": 0.59, "0 to 0.3 eV": 0.34, "0 to 1.5 eV": 0.29}, "shares_at_the_fermi_level_percent": {"Ni 3d": 50, "Ag 4d": 2, "Zn 3d": 1, "the rest": 47}, "states_at_the_fermi_level_per_eV_per_atom_of_its_element": {"Ni 3d": 0.81, "Ag 4d": 0.034, "Zn 3d": 0.007}}, "structure": {"cell": {"a": 2.757, "c": 25.205}, "sites": [["Ni", "3a", 0, 0, 0], ["Ag", "3b", 0, 0, 0.5], ["Zn", "6c", 0, 0, 0.2584]], "relaxed_in": "r²SCAN", "starting_structure": "a calculated one from the Alexandria database"}, "ground_state": {"method": "r²SCAN", "program": "our DFT code", "energy_above_hull_meV_per_atom": 122, "magnetic_order": "none"}, "notes_on_the_results": {"notes": ["Within 1.5 eV of the Fermi level the density of states, per eV and atom and averaged over about 0.1 eV, is highest (1.50) at the lower end of that range. Within 1.5 eV of the Fermi level it is lowest (0.24) at +1.40 eV.", "The rest of the states lies in shells that aren't named, such as most elements' outer s, or in no orbital, as between the atoms. At the Fermi level it is so large that the named shells are a poor description. Most metals' empty p shells aren't projected on, so their neighbours' counts and shares take in part of that weight."]}, "run_times": {"this_property": ["Our DFT code, r²SCAN single point with density of states (4 atoms, 15×15×15 k-mesh, 27×27×27 k-mesh for the density of states): 26 s on 16 vCPUs (Intel Xeon)."]}}